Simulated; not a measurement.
{"formula": "Sr2YCu3O7", "space_group": "Pmmm", "property": "magnetic ground state among collinear orders", "method": {"name": "r²SCAN", "program": "dft", "known_error": "On oxides and halides that come out as metals without a U in our tests, it told rightly whether a magnet has a net moment or is an antiferromagnet in 25 of 44, and gave moments to 32 of 38 that have no magnetic order. Its competing phases and elements may have used any of our builds. Put on one zero, their energies agreed within 0.13 meV per atom in nine of ten, but about one magnetic run in fifty ended in another state."}, "notes": ["The moments are spins alone, and a site's is that within a sphere whose radius is about 0.4 of its atom's shortest bond.", "A label such as Cu2 counts that element's sites, in the structure's order.", "Without a U, r²SCAN can turn an insulating oxide or halide with moments into a metal.", "r²SCAN can give a metal moments that are too large, or that the real one lacks, and can choose the wrong order."], "caution": "Some of these results are doubtful; see the notes after them.", "structure": {"cell": {"a": 3.7, "b": 3.84, "c": 11.362}, "sites": [["Sr", "2q", 0, 0, 0.3199], ["Y", "1a", 0, 0, 0], ["Cu", "1h", 0.5, 0.5, 0.5], ["Cu", "2t", 0.5, 0.5, 0.1506], ["O", "1d", 0.5, 0, 0.5], ["O", "2r", 0, 0.5, 0.1243], ["O", "2s", 0.5, 0, 0.1292], ["O", "2t", 0.5, 0.5, 0.3379]], "relaxed_in": "r²SCAN", "starting_structure": "a calculated one from the Materials Project"}, "values": {"magnetic_order": "antiferromagnetic", "kind_of_order_is_decided_in_this_method": true, "net_moment_μB_per_formula_unit": 0.0, "site_moments_μB": {"Cu2": [0.38, -0.38]}, "list_of_orders": [{"order": "the ground state's order (spins opposed in all of the Cu2–Cu2 pairs at 3.42 Å, all at 3.69 Å, all at 3.84 Å and none at 7.94 Å)", "energy_meV_per_magnetic_atom": -18.1}, {"order": "spins opposed in none of the Cu2–Cu2 pairs at 3.42 Å, all at 3.69 Å, all at 3.84 Å and none at 7.94 Å", "energy_meV_per_magnetic_atom": -14.3}, {"order": "no moments", "energy_meV_per_magnetic_atom": 0}, {"order": "spins opposed in all of the Cu2–Cu2 pairs at 3.42 Å, none at 3.69 Å, none at 3.84 Å and all at 7.94 Å (0.3 μB on Cu)", "energy_meV_per_magnetic_atom": 13.8}]}, "ground_state": {"method": "r²SCAN", "program": "dft", "energy_above_hull_meV_per_atom": 19}, "notes_on_the_results": {"notes": ["By their coarse meshes of k-points, the list's energies can be several meV off.", "Learned potentials relaxed some other structures of this formula and put them higher, and DFT didn't calculate them, so one may still be lower.", "Spins are opposed in all of the Cu2–Cu2 pairs at 3.42 Å and in all at 3.70 Å. The pairs that O bridges at over 140° are Cu–O–Cu at 3.70 Å (162°) and 3.84 Å (166°), all opposed.", "This is the lowest state found from 12 collinear starts. The list's distances and energies, per magnetic atom, are from rougher runs with fewer k-points, on the structure relaxed from parallel spins. With the two compared states relaxed and with the full k-points, this state lies 18.6 meV per magnetic atom below the state without moments. The list leaves out further states, from +14.9 up. The atoms that count as magnetic here are 2/3 of the Cu."]}}